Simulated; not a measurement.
{"formula": "CaAg2Zn9", "space_group": "R-3m", "property": "orbital make-up of the electronic states", "method": {"name": "r²SCAN, with Löwdin's projections of the states", "program": "our DFT code", "known_error": "In our tests on 61 crystals, our DFT code and VASP agreed within 0.05 eV on a centre and 1 point on a share nine times in ten, but another choice of orbitals often changes a share by 10 to 60% of itself, and typically moves a centre by 0.1 eV, or by 0.3 for an early metal's d and 0.7 for a metal's p."}, "notes": ["Our DFT code projects the states on free atoms' orbitals, made orthogonal by Löwdin's method, and our own script averages over energy, so counts and shares are approximate.", "A shell's centre is the mean energy of the middle 80% of its filled states, over all its element's atoms, and its marks are the means around their 10% and 90% points. Its count includes its share of the bonds, so a formally empty shell has one too.", "In our tests against measurement (in arXiv:1505.05245 and arXiv:2007.11150), r²SCAN put the d states of Zn and Cd 1.6 to 3.2 eV too high.", "Energies are from the Fermi level, and states are counted down to −12 eV, or −17 for Zn 3d. A shell may have gaps between its marks, so its centre is a mean and needn't be a level. Weight in a distant band can pull a mark far out, and the centre too.", "Densities of states are of both spins, and are converged to about 5%, except beside narrow peaks and in dips. Those at the Fermi level are averaged over about 0.1 eV, so beside a steep edge they take in its tail.", "The empty d shell of Ca is projected on for the shares, and not for the counts.", "The d shell of Ca is wide enough to take in part of the neighbours' states, so its weight at the Fermi level can be too high."], "caution": "Some of these results are doubtful; see the notes after them.", "structure": {"cell": {"a": 5.15, "c": 24.822}, "sites": [["Ca", "3a", 0, 0, 0], ["Ag", "6c", 0, 0, 0.1404], ["Zn", "3b", 0, 0, 0.5], ["Zn", "6c", 0, 0, 0.3334], ["Zn", "18h", 0.1641, 0.8359, 0.2468]], "relaxed_in": "r²SCAN", "starting_structure": "a calculated one from the Alexandria database"}, "values": {"filled_shells": {"Ag 4d": {"electrons_per_atom": 9.9, "centre_eV": -4.96, "lower_mark_eV": -5.9, "upper_mark_eV": -4.2}, "Zn 3d": {"electrons_per_atom": 10.0, "centre_eV": -7.9, "lower_mark_eV": -8.5, "upper_mark_eV": -7.3}}, "states_at_the_fermi_level_per_eV_per_atom": 0.21, "mean_states_per_eV_per_atom_in_ranges_from_the_fermi_level": {"−1.5 to 0 eV": 0.29, "−0.3 to 0 eV": 0.2, "0 to 0.3 eV": 0.2, "0 to 1.5 eV": 0.22}, "shares_at_the_fermi_level_percent": {"Ca 3d": 16, "Ag 4d": 3, "Zn 3d": 2, "the rest": 79}, "states_at_the_fermi_level_per_eV_per_atom_of_its_element": {"Ca 3d": 0.42, "Ag 4d": 0.039, "Zn 3d": 0.005}}, "ground_state": {"method": "r²SCAN", "program": "our DFT code", "energy_above_hull_meV_per_atom": 33, "magnetic_order": "none"}, "notes_on_the_results": {"notes": ["Within 1.5 eV of the Fermi level the density of states, per eV and atom and averaged over about 0.1 eV, is highest (0.38) at −0.95 eV. Within 1.5 eV of the Fermi level it is lowest (0.18) at +0.25 eV.", "The rest of the states lies in shells that aren't named, such as most elements' outer s, or in no orbital, as between the atoms. At the Fermi level it is so large that the named shells are a poor description. Most metals' empty p shells aren't projected on, so their neighbours' counts and shares take in part of that weight."]}, "run_times": {"this_property": ["Our DFT code, r²SCAN single point with density of states, 2 runs (12 atoms, 8×8×8 k-mesh, 15×15×15 k-mesh for the density of states): 21 to 34 s each on 16 vCPUs (AMD EPYC).", "Of these, the runs added for the analysis of the shells (methods run: r²SCAN) used 5.6 vCPU-minutes.", "Of these, the runs added for the analysis of the Fermi level (methods run: r²SCAN) used 9.1 vCPU-minutes.", "A calculation may also rest on runs that weren't added for it."]}}